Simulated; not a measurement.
{"formula": "FeZrSbO6", "space_group": "P312", "property": "orbital make-up of the electronic states", "method": {"name": "r²SCAN+U (U = 2.5 eV on Fe), with Löwdin's projections of the states", "program": "our DFT code", "known_error": "In our tests on eleven compounds of Cr to Ni, VASP's U, which acts on other orbitals than our DFT code's, gave the d states 1 to 9 points more of the valence edge, in one made the lowest empty state another band's, and moved the d states' centre up by up to 0.4 eV and the anion's p down by up to 0.6 in the five where those were compared, while another choice of orbitals often changes a share by 10 to 60% of itself."}, "notes": ["Our DFT code projects the states on free atoms' orbitals, made orthogonal by Löwdin's method, and our own script averages over energy, so counts and shares are approximate.", "A shell's centre is the mean energy of the middle 80% of its filled states, over all its element's atoms, and its marks are the means around their 10% and 90% points. Its count includes its share of the bonds, so a formally empty shell has one too.", "What a shell has below the lowest energy that is counted, as in the 2s bands of N, O and F, is left out, so its count can be short.", "Energies are from the valence-band top, and states are counted down to −12 eV, or −17 for Sb 5s. A shell may have gaps between its marks, so its centre is a mean and needn't be a level. Weight in a distant band can pull a mark far out, and the centre too.", "The U lowers the filled states of the shell that it acts on and raises the empty ones, so these figures depend on its size.", "The shares of the highest filled and the lowest empty state are means over any states that are degenerate with them. Those within 0.3 eV can differ, since a flatter band nearby can outweigh that state.", "The rest of the states lies in shells that aren't named, such as most elements' outer s, or in no orbital, as between the atoms. Most metals' empty p shells aren't projected on, so their neighbours' counts and shares take in part of that weight.", "These states are calculated without spin–orbit coupling, which would split Sb 5p.", "The remaining notes are on the crystal's structure and ground state.", "In our tests on oxides, the gap in r²SCAN with a U missed measured ones by 0.5 eV on average, and was about as often too wide as too narrow.", "r²SCAN+U can choose the wrong magnetic order, or give one to a crystal that really has none."], "values": {"filled_shells": {"Fe 3d": {"electrons_per_atom": 5.6, "centre_eV": -5.61, "lower_mark_eV": -6.7, "upper_mark_eV": -1.7}, "Zr 4d": {"electrons_per_atom": 1.6, "centre_eV": -3.38, "lower_mark_eV": -5.9, "upper_mark_eV": -1.0}, "Sb 5s": {"electrons_per_atom": 0.7, "centre_eV": -8.0, "lower_mark_eV": -8.3, "upper_mark_eV": -6.5}, "Sb 5p": {"electrons_per_atom": 1.0, "centre_eV": -4.75, "lower_mark_eV": -6.1, "upper_mark_eV": -3.1}, "O 2p": {"electrons_per_atom": 5.0, "centre_eV": -2.55, "lower_mark_eV": -5.5, "upper_mark_eV": -0.6}}, "shares_within_0.3_eV_of_the_valence_band_top_percent": {"O 2p": 81, "Fe 3d": 14, "Zr 4d": 2, "the rest": 3}, "shares_within_0.3_eV_of_the_conduction_band_bottom_percent": {"Fe 3d": 85, "O 2p": 5, "Zr 4d": 5, "Sb 5s": 3, "the rest": 1}, "shares_of_the_highest_filled_state_percent": {"O 2p": 81, "Fe 3d": 15, "Zr 4d": 1, "the rest": 2}, "shares_of_the_lowest_empty_state_percent": {"Fe 3d": 75, "Zr 4d": 11, "Sb 5s": 7, "O 2p": 5, "the rest": 1}}, "structure": {"cell": {"a": 5.119, "c": 4.589}, "sites": [["Fe", "1a", 0, 0, 0], ["Zr", "1d", "1/3", "2/3", 0.5], ["Sb", "1e", "2/3", "1/3", 0], ["O", "6l", 0.3395, 0.011, 0.2357]], "relaxed_in": "r²SCAN+U (U = 2.5 eV on Fe)", "starting_structure": "a calculated one, made by putting other elements into a structure from the Materials Project or the Crystallography Open Database and relaxing it with the learned potential PET-OMat"}, "ground_state": {"method": "r²SCAN+U", "program": "our DFT code", "energy_above_hull_meV_per_atom": 53, "magnetic_order": "antiferromagnetic"}, "run_times": {"this_property": ["Our DFT code, r²SCAN+U single point with density of states (18 atoms, 108 k-points, 1,014-point k-mesh for the density of states, spin-polarised): 36 s on 16 vCPUs (AMD EPYC)."]}}